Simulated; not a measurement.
{"title": "A matched pair for the selective deposition of Mo: Mo(NtBu)₂(NMe₂)₂, with no inhibitor, on oxidised Co and on SiO₂", "precursor": "Mo(NtBu)₂(NMe₂)₂ [bis(tert-butylimido)bis(dimethylamido)molybdenum]", "co-reactant": "H₂ [hydrogen]", "series": ["Selective deposition: Mo(NtBu)₂(NMe₂)₂ [bis(tert-butylimido)bis(dimethylamido)molybdenum], with no inhibitor, on two surfaces. The first is each member in turn, and the second is amorphous SiO₂ with 4.1 OH per nm²", "Selective deposition: each precursor, with no inhibitor, on two surfaces. The first is wurtzite CoO(0001) with 5.7 bridging OH per nm² (a model of cobalt's native oxide), and the second is amorphous SiO₂ with 4.1 OH per nm²"], "method": "Plane-wave PAW DFT, on periodic slabs. Learned potentials quenched any glass and proposed the poses and paths, and r²SCAN+rVV10 refined the lowest, so it gives the structures, bond lengths and charges. The other functionals' energies are single points on those structures, with hybrids only where the slab has a gap. A lower pose or path may exist, and only a few sorts of first reaction were searched.", "known_errors": "Such calculations failed our test of whether they predict a measured selectivity. A kinetic rule, which we fixed beforehand, turned their energies into a call of growth on one surface, on the other, or with no selectivity. It was right for 22 of 50 published cases (44%), where always saying “no selectivity” is right for 25. Of the 25 selective cases it got 6 and had 3 backwards, and it called 9 of the other 25 selective. Where all the functionals agreed it was right for 19 of 38. On 24 further cases it got 11, as does that same guess. This tests the slabs, the energies and that rule together, and says nothing of any one energy's accuracy. The simpler comparisons of rates that are given here weren't tested themselves, and neither they nor the methods' agreement should be read as a forecast of whether or where a film grows. Each surface is one small, ideal patch, which is taken to stay as it is. A rate is that of the most reactive site that was found, however scarce, so a face with few such sites can seem as reactive as one with many. Steps, grain boundaries, dirt, later reactions, the precursor's decomposition in the gas and the growth of nuclei are left out, so a ratio of first steps' rates isn't a film's selectivity. This method's transition states missed our check against measurements: r²SCAN+rVV10 put 18 of 19, mostly of small molecules on silicon and metals, lower against the gas than experiments do, and was off by 0.38 eV on average (76% of their mean size, or 3.7 decades in a rate at 250 °C), and rev-vdW-DF2 by 0.30 eV (59%). A second check judged r²SCAN+rVV10's mean errors by pass marks that we fixed beforehand. Its measurements are mostly of small molecules, and its desorptions mostly of weakly bound ones, near 200 K. The 55 free-energy barriers to desorption from metals were 22% off, mostly too high, which passes, but is no better than guessing one value for all (rev-vdW-DF2 was 30% off, mostly too low, and misses). Without Au and Ag r²SCAN+rVV10's error is 32%, which would miss. The 31 on bare oxides and graphite were 18% off, which passes (rev-vdW-DF2 was 29% off, and misses). The 20 prefactors of desorption were 1.5 decades off, mostly too high, which only just passes, but is no better than guessing one value for all. The 16 free-energy barriers to a first reaction on metals were 26% off, mostly too low, which misses (rev-vdW-DF2 was 26% off, mostly too low, and misses). The 14 free-energy barriers to a layer's decomposition on metals were 51% off, mostly too high, which misses, and is no better than guessing one value for all (rev-vdW-DF2 was 50% off, and misses). The worst was four times too high, in a perfect layer that left its fragments no free site, and 3 more layers gave no value. The 10 chances that a precursor reacts at a collision were 4.2 decades off, too high in 8, which misses, and is no better than guessing one value for all (rev-vdW-DF2 was 4.0 decades off, too high in 8, and misses). About half of those references are our estimates from the dose that saturates a face, whereas the calculation is for its best site. The 12 chances that H₂ or CH₄ reacts at a collision with a metal were 1.6 decades off, too high in 12, which passes (rev-vdW-DF2 was 1.0 decades off, too high in 10, and passes). The 43 full layers' densities were 27% off, which misses. On metals the outcome was right for 42 of 43 molecules that react on heating, and 18 of 27 that leave whole, which misses. Another 5 of its slowest cases hadn't ended. No rate was checked for a precursor of Mo, Ru or Hf, on a native oxide, or for any precursor on a layer. On the cobalt oxide, rev-vdW-DF2 and optB88-vdW nearly close the slab's gap (to 0.1 and 0.2 eV, against 0.9 in r²SCAN+rVV10 and 2.6 in HSE06-D3(BJ)), so their values there deserve less trust. For two layers' loss by heat they put the products 0.4 to 1.1 eV (18 to 36%) below r²SCAN+rVV10's, where HSE06-D3(BJ) put them 0.3 eV above. The SiO₂ slab isn't in its lowest form. The values here count from the slab as it was prepared, unless they say otherwise.", "definitions": "Energies are electronic ones, in eV, with no zero-point term. A binding energy, a top and a reaction energy count from the surface and the molecule apart, and are negative where they lie lower. A reaction's top is its highest saddle, or what stands in for one, and its products may lie higher still. Its barrier is that top above the whole molecule's bound state, as it's given. No barrier was searched between that state and the gas or a path's start, so the desorption barrier is taken as the binding's size. A reaction's values are those of the site where its path was followed, and its product may lie lower at another. A table of the fastest reaction's rates takes each method's own fastest at each temperature. A star marks what is bound to the surface, and ·H a molecule or ligand that has taken up a hydrogen.", "rates": {"about": "Rates are by transition-state theory, from each named method's energies on r²SCAN+rVV10's structures, with a value for each temperature. The spread is the range of the methods' logarithms. rev-vdW-DF2 and optB88-vdW are close kin, so their agreement shows little. Gases are ideal, with their translation, rigid rotation, symmetry number and spin. Calculated vibrations are r²SCAN+rVV10's harmonic ones, of the whole molecule and of the surface's light atoms that it engages. A small imaginary one counts as real, and any under 50 cm⁻¹ is raised to that. Estimated vibrations come from a rule of ours, which turns a gas's rigid motions into soft vibrations and is fitted to calculated ones, so their prefactors are only typical ones. On 919 calculated states, most of them outside that fit, it misses the free energy's thermal part by 12% on average (about 13-fold in a rate at 280 °C), and by far more with bulky ligands, so it's shifted to match a like calculated state where there is one. Where H₂ meets a precursor's fragment, the estimate for a top or an added product is instead the median of the like calculated ones, which misses those by 7% on average. Every site is taken to cover 0.2 nm², to match the calculated one, to ignore its neighbours and to trap each molecule that strikes it while it's empty. Desorption follows from that by detailed balance. “At once” marks a constant over kT/h, about 10¹³ s⁻¹, where this theory fails and no spread is given. A reaction's rate is how fast an unreacted site is converted for good, if that were its only reaction. A product can fall back until its by-product leaves, or until a further step uses it up, which is assumed to take a second. Only the time that a site spends unreacted is counted, so a rate can exceed that step's. A reaction with no barrier, whose product lies below the bound molecule, is taken straight from the gas, with no wait as that molecule, so its rate is an upper limit. The rate includes the wait for a molecule, so it can't exceed the collisions, and methods that all reach that limit may still differ on the barrier. Tunnelling, other conformers and a weakly bound molecule's free gliding are left out, so the spread isn't the whole error. These are single steps on an ideal face, and not rates of growth.", "celsius": [150, 250, 350], "pressures_Pa": {"precursor": 10, "co-reactant": 100}}, "surfaces": {"oxidised Co": {"is": "wurtzite CoO(0001) with 5.7 bridging OH per nm² (a model of cobalt's native oxide)", "note": "A real native oxide is disordered, has the metal beneath it, and is closer to Co(OH)₂ and rock-salt CoO, whose Co has six bonds. Wurtzite stands in for those because a rock-salt slab had several orbital states within about 0.1 eV, between which repeated runs differed. No Hubbard U is applied to Co.", "slab's_band_edges_from_the_vacuum_eV": {"r²SCAN+rVV10": {"highest_filled": -4.19, "lowest_empty": -3.25}, "HSE06-D3(BJ)": {"highest_filled": -5.26, "lowest_empty": -2.65}}}, "SiO₂": {"is": "amorphous SiO₂ with 4.1 OH per nm²", "note": "This is one patch of 1.5 nm² of one glass, whose sites differ from each other and from other patches'. It has strained small rings, and hollows about 5 Å deep.", "slab's_band_edges_from_the_vacuum_eV": {"r²SCAN+rVV10": {"highest_filled": -8.15, "lowest_empty": -1.93}, "HSE06-D3(BJ)": {"highest_filled": -9.09, "lowest_empty": -1.75}}}}, "precursor_on_the_clean_surfaces": {"oxidised Co": {"cell": "1.40 nm², 120 atoms before the gas, 1×1 k-points and 540 eV", "doubts": ["Some of these results are doubtful; see the notes after them."], "whole_molecule": {"held_by": "2 bonds between its Mo and the face's O, 2 bonds between its N and the face's Co and 1 hydrogen bond between its N and the face's H", "shortest_distances_Å": {"its Mo to the face's O": 2.28, "its N to the face's Co": 2.12, "its N to the face's H": 2.0}, "its_most_stretched_bond": "Mo–N, by 9%", "bader_charge_of_the_bound_molecule_e": 0.06, "binding_energy_eV": {"r²SCAN+rVV10": -1.93, "rev-vdW-DF2": -1.42, "optB88-vdW": -1.81, "HSE06-D3(BJ)": -1.63, "spread": "0.51 eV (26%)"}, "vibrations": "calculated", "desorption": {"log10_prefactor_per_second_at_250_C": 23.1, "log10_rate_constant_per_second": {"r²SCAN+rVV10": [5.6, 8.4], "rev-vdW-DF2": [7.5, 10.5, 12.6], "optB88-vdW": [2.9, 6.8, 9.4], "HSE06-D3(BJ)": [5.0, 8.5, 10.9]}}}, "fastest_reaction_by_r²SCAN+rVV10_at_250_C": {"equation": "O–H* + Mo(NtBu)₂(NMe₂)₂ → O–Mo(NtBu)₂(NMe₂)* + HNMe₂", "sort": "exchange of its NMe₂ with the face's O–H", "lengths_at_its_top_Å": {"O–H, parting": 1.08, "H–N, forming": 1.47, "Mo–O, forming": 2.11}, "barrier_eV": {"r²SCAN+rVV10": 0.34, "rev-vdW-DF2": 0.22, "optB88-vdW": 0.23, "HSE06-D3(BJ)": 0.12, "spread": "0.22 eV (65%)"}, "reaction_energy_with_the_by_product_in_the_gas_eV": {"r²SCAN+rVV10": -1.6, "rev-vdW-DF2": -1.32, "optB88-vdW": -1.62, "HSE06-D3(BJ)": -1.53, "spread": "0.30 eV (19%)"}, "desorption_barrier_of_the_by_product_eV": {"r²SCAN+rVV10": 0.93, "rev-vdW-DF2": 0.8, "optB88-vdW": 0.93, "HSE06-D3(BJ)": 0.81, "spread": "0.13 eV (14%)"}, "vibrations": "calculated", "log10_prefactor_per_second_at_250_C": 12.9}, "log10_rate_of_the_fastest_reaction_per_site_per_second": {"r²SCAN+rVV10": [4.2, 4.1, 4.1], "rev-vdW-DF2": [4.2, 4.1, 3.3], "optB88-vdW": [4.2, 4.1, 4.1], "HSE06-D3(BJ)": [4.2, 4.1, 4.1], "spread": [0.0, 0.0, 0.8]}, "other_reactions": [{"equation": "O–H* + Mo(NtBu)₂(NMe₂)₂ → O–Mo(NtBu)(NHtBu)(NMe₂)₂*", "r²SCAN+rVV10": {"reaction_energy_eV": -2.22}, "notes_on_the_results": {"doubts": ["At 250 °C its product mostly falls back."]}}, {"equation": "Mo(NtBu)₂(NMe₂)₂ → Mo(NtBu)₂(NMe₂)* + NMe₂*", "doubts": ["Some of these results are doubtful; see the notes after them."], "notes_on_the_results": {"doubts": ["At 250 °C its product mostly falls back.", "Another proposed path, which might be lower, came to nothing in DFT.", "A path with a saddle 0.44 eV lower was passed over, for its poorer product or its other stages."]}}], "notes_on_the_results": {"doubts": ["D3's coefficients for Mo switch near these structures, by a step of about 0.13 eV for each such atom, so HSE06-D3(BJ)'s values are less sure."]}}, "SiO₂": {"cell": "1.45 nm², 101 atoms before the gas, 1×1 k-points and 540 eV", "whole_molecule": {"held_by": "2 hydrogen bonds between its N and the face's H", "shortest_distances_Å": {"its N to the face's H": 1.77}, "bader_charge_of_the_bound_molecule_e": 0.15, "binding_energy_eV": {"r²SCAN+rVV10": -1.36, "rev-vdW-DF2": -1.24, "optB88-vdW": -1.6, "HSE06-D3(BJ)": -1.43, "ωB97M-V": -1.3, "spread": "0.36 eV (26%)"}, "vibrations": "calculated", "desorption": {"log10_prefactor_per_second_at_250_C": 21.2, "log10_rate_constant_per_second": {"r²SCAN+rVV10": [6.0, 8.9, 10.9], "rev-vdW-DF2": [7.5, 10.1, 11.9], "optB88-vdW": [3.1, 6.6, 8.9], "HSE06-D3(BJ)": [5.2, 8.3, 10.3], "ωB97M-V": [6.7, 9.5, 11.4], "spread": [4.4, 3.5, 3.0]}}}, "fastest_reaction_by_r²SCAN+rVV10_at_250_C": {"equation": "O–H* + Mo(NtBu)₂(NMe₂)₂ → O–Mo(NtBu)₂(NMe₂)* + HNMe₂", "doubts": ["Some of these results are doubtful; see the notes after them."], "sort": "exchange of its NMe₂ with the face's O–H", "reaction_energy_with_the_by_product_in_the_gas_eV": {"r²SCAN+rVV10": -1.48, "rev-vdW-DF2": -1.34, "optB88-vdW": -1.65, "HSE06-D3(BJ)": -1.62, "ωB97M-V": -1.53, "spread": "0.31 eV (21%)"}, "desorption_barrier_of_the_by_product_eV": {"r²SCAN+rVV10": 0.76, "rev-vdW-DF2": 0.64, "optB88-vdW": 0.73, "HSE06-D3(BJ)": 0.6, "ωB97M-V": 0.75, "spread": "0.16 eV (21%)"}, "vibrations": "calculated", "notes_on_the_results": {"doubts": ["No barrier was found on the path to its product, so its rate is an upper limit."]}}, "log10_rate_of_the_fastest_reaction_per_site_per_second": {"r²SCAN+rVV10": [4.2, 4.1, 4.1], "rev-vdW-DF2": [4.2, 4.1, 4.1], "optB88-vdW": [4.2, 4.1, 4.1], "HSE06-D3(BJ)": [4.2, 4.1, 4.1], "ωB97M-V": [4.2, 4.1, 4.1], "spread": [0.0, 0.0, 0.0]}, "other_reactions": [{"equation": "O–H* + Mo(NtBu)₂(NMe₂)₂ → O–Mo(NtBu)(NHtBu)(NMe₂)₂*", "doubts": ["Some of these results are doubtful; see the notes after them."], "r²SCAN+rVV10": {"reaction_energy_eV": -1.75}, "notes_on_the_results": {"doubts": ["At 250 °C its product mostly falls back.", "Another proposed path, which might be lower, came to nothing in DFT."]}}]}}, "co_reactant_on_the_clean_surface": {"oxidised Co": {"cell": "1.40 nm², 120 atoms before the gas, 1×1 k-points and 540 eV", "whole_molecule": {"held_by": "no bond or hydrogen bond, going by distances", "shortest_distances_Å": {"its H to the face's Co": 2.86}, "bader_charge_of_the_bound_molecule_e": -0.01, "binding_energy_eV": {"r²SCAN+rVV10": -0.11, "rev-vdW-DF2": -0.05, "optB88-vdW": -0.08, "HSE06-D3(BJ)": -0.12, "spread": "0.07 eV (64%)"}, "vibrations": "calculated", "desorption": {"log10_rate_constant_per_second": {"r²SCAN+rVV10": [12.8, 12.9, 12.9], "rev-vdW-DF2": ["at once", "at once", "at once"], "optB88-vdW": ["at once", "at once", 13.1], "HSE06-D3(BJ)": [12.7, 12.8, 12.8]}}}, "fastest_reaction_by_r²SCAN+rVV10_at_250_C": {"equation": "OH* + H₂ → H* + H₂O (one of its paths)", "doubts": ["Some of these results are doubtful; see the notes after them."], "sort": "condensation of its H–H with the face's O–H group", "lengths_at_its_top_Å": {"H–H, parting": 0.81, "H–O, forming": 1.74, "Co–H, forming": 1.81}, "barrier_eV": {"r²SCAN+rVV10": 0.41, "rev-vdW-DF2": 0.33, "optB88-vdW": 0.36, "HSE06-D3(BJ)": 0.44, "spread": "0.11 eV (27%)"}, "top_eV": {"r²SCAN+rVV10": 0.3, "rev-vdW-DF2": 0.28, "optB88-vdW": 0.28, "HSE06-D3(BJ)": 0.32, "spread": "0.04 eV (13%)"}, "reaction_energy_with_the_by_product_in_the_gas_eV": {"r²SCAN+rVV10": 0.99, "rev-vdW-DF2": 0.51, "optB88-vdW": 0.64, "HSE06-D3(BJ)": 0.97, "spread": "0.48 eV (48%)"}, "desorption_barrier_of_the_by_product_eV": {"r²SCAN+rVV10": 1.15, "rev-vdW-DF2": 0.73, "optB88-vdW": 0.81, "HSE06-D3(BJ)": 1.19, "spread": "0.46 eV (40%)"}, "vibrations": "calculated and estimated", "notes_on_the_results": {"doubts": ["Its top has no imaginary vibration among the atoms that were moved, so it's very flat, or needs more of the face to move."]}}, "log10_rate_of_the_fastest_reaction_per_site_per_second": {"r²SCAN+rVV10": [-5.0, -2.7, -1.1], "rev-vdW-DF2": [-0.1, 0.9], "optB88-vdW": [-0.9, 0.5, 1.3], "HSE06-D3(BJ)": [-4.8, -2.5, -1.0]}, "other_reactions": [{"equation": "H₂ → H* + H*", "r²SCAN+rVV10": {"top_eV": 0.29, "reaction_energy_eV": -0.16}, "notes_on_the_results": {"doubts": ["At 250 °C its product mostly falls back."]}}, {"equation": "OH* + H₂ → H* + H₂O (one of its paths)", "doubts": ["Some of these results are doubtful; see the notes after them."], "r²SCAN+rVV10": {"top_eV": 0.2, "reaction_energy_with_the_by_product_in_the_gas_eV": 1.33, "the_same_with_the_product_settled_to_a_lower_form_which_the_rates_do_not_use_eV": 0.99}, "notes_on_the_results": {"doubts": ["Its rate has the by-product leave before the product takes its settled form. If the two go together, the reaction may last more readily than its rate says, by up to 3.2 decades in r²SCAN+rVV10 at 250 °C."]}}]}}, "co_reactant_on_what_the_precursor_leaves_at_250_C": {"oxidised Co": {"the_fragment": "It's the product of O–H* + Mo(NtBu)₂(NMe₂)₂ → O–Mo(NtBu)₂(NMe₂)* + HNMe₂. The fragment is taken as given. By r²SCAN+rVV10 at 250 °C and 10 Pa it forms at 10^4.1 s⁻¹ for each site. An atom that is called the face's may be the fragment's.", "cell": "1.40 nm², 157 atoms before the gas, 1×1 k-points and 540 eV", "doubts": ["Some of these results are doubtful; see the notes after them."], "whole_molecule": {"held_by": "no bond or hydrogen bond, going by distances", "shortest_distances_Å": {"its H to the face's Mo": 3.4}, "bader_charge_of_the_bound_molecule_e": -0.01, "binding_energy_eV": {"r²SCAN+rVV10": -0.07, "rev-vdW-DF2": -0.06, "optB88-vdW": -0.09, "HSE06-D3(BJ)": -0.08, "spread": "0.03 eV"}, "vibrations": "calculated", "desorption": {"log10_prefactor_per_second_at_250_C": 12.3, "log10_rate_constant_per_second": {"r²SCAN+rVV10": [12.5, 12.5, 12.4], "rev-vdW-DF2": [12.6, 12.6, 12.5], "optB88-vdW": [12.2, 12.3, 12.3], "HSE06-D3(BJ)": [12.4, 12.4, 12.3], "spread": [0.4, 0.3, 0.2]}}}, "fastest_reaction_by_r²SCAN+rVV10_at_250_C": {"equation": "Mo(NtBu)₂(NMe₂)* + H₂ → MoH(NtBu)₂* + HNMe₂", "sort": "transfer of its hydrogen to the fragment's NMe₂", "lengths_at_its_top_Å": {"H–H, parting": 0.95, "H–N, forming": 1.43, "Mo–H, forming": 1.89}, "barrier_eV": {"r²SCAN+rVV10": 1.14, "rev-vdW-DF2": 1.27, "optB88-vdW": 1.32, "HSE06-D3(BJ)": 1.15, "spread": "0.18 eV (16%)"}, "top_eV": {"r²SCAN+rVV10": 1.07, "rev-vdW-DF2": 1.21, "optB88-vdW": 1.22, "HSE06-D3(BJ)": 1.07, "spread": "0.15 eV (14%)"}, "reaction_energy_with_the_by_product_in_the_gas_eV": {"r²SCAN+rVV10": 0.96, "rev-vdW-DF2": 0.97, "optB88-vdW": 1.08, "HSE06-D3(BJ)": 0.7, "spread": "0.38 eV (40%)"}, "desorption_barrier_of_the_by_product_eV": {"r²SCAN+rVV10": 1.27, "rev-vdW-DF2": 1.12, "optB88-vdW": 1.28, "HSE06-D3(BJ)": 1.19, "spread": "0.16 eV (13%)"}, "vibrations": "calculated and estimated", "log10_prefactor_per_second_at_250_C": 10.1}, "log10_rate_of_the_fastest_reaction_per_site_per_second": {"r²SCAN+rVV10": [-8.1, -7.0, -5.3], "rev-vdW-DF2": [-10.0, -8.3, -6.4], "optB88-vdW": [-10.0, -8.5, -6.5], "HSE06-D3(BJ)": [-9.5, -7.0, -5.2], "spread": [1.9, 1.3]}, "other_reactions": [{"equation": "Mo(NtBu)₂(NMe₂)* + H₂ → MoH(NtBu)(NHtBu)(NMe₂)*", "r²SCAN+rVV10": {"top_eV": 0.91, "reaction_energy_eV": -0.32}, "notes_on_the_results": {"doubts": ["At 250 °C its product mostly falls back."]}}], "notes_on_the_results": {"doubts": ["D3's coefficients for Mo switch near these structures, by a step of about 0.13 eV for each such atom, so HSE06-D3(BJ)'s values are less sure."]}}, "SiO₂": {"the_fragment": "It's the product of O–H* + Mo(NtBu)₂(NMe₂)₂ → O–Mo(NtBu)₂(NMe₂)* + HNMe₂. The fragment is taken as given. By r²SCAN+rVV10 at 250 °C and 10 Pa it forms at 10^4.1 s⁻¹ for each site. An atom that is called the face's may be the fragment's.", "cell": "1.45 nm², 138 atoms before the gas, 1×1 k-points and 540 eV", "whole_molecule": {"held_by": "no bond or hydrogen bond, going by distances", "shortest_distances_Å": {"its H to the face's Si": 3.31}, "bader_charge_of_the_bound_molecule_e": 0.0, "binding_energy_eV": {"r²SCAN+rVV10": -0.06, "rev-vdW-DF2": -0.07, "optB88-vdW": -0.1, "HSE06-D3(BJ)": -0.09, "ωB97M-V": -0.08, "spread": "0.04 eV"}, "vibrations": "calculated", "desorption": {"log10_prefactor_per_second_at_250_C": 12.5, "log10_rate_constant_per_second": {"r²SCAN+rVV10": [12.9, 12.8, 12.8], "rev-vdW-DF2": [12.8, 12.7, 12.7], "optB88-vdW": [12.4, 12.4, 12.4], "HSE06-D3(BJ)": [12.5, 12.5, 12.5], "ωB97M-V": [12.6, 12.6, 12.6], "spread": [0.5, 0.4, 0.4]}}}, "fastest_reaction_by_r²SCAN+rVV10_at_250_C": {"equation": "Mo(NtBu)₂(NMe₂)* + H₂ → MoH(NtBu)₂* + HNMe₂", "sort": "transfer of its hydrogen to the fragment's NMe₂", "lengths_at_its_top_Å": {"H–H, parting": 0.97, "H–N, forming": 1.46, "Mo–H, forming": 1.89}, "barrier_eV": {"r²SCAN+rVV10": 1.22, "rev-vdW-DF2": 1.27, "optB88-vdW": 1.3, "HSE06-D3(BJ)": 1.25, "ωB97M-V": 1.34, "spread": "0.12 eV (10%)"}, "top_eV": {"r²SCAN+rVV10": 1.17, "rev-vdW-DF2": 1.2, "optB88-vdW": 1.2, "HSE06-D3(BJ)": 1.16, "ωB97M-V": 1.26, "spread": "0.10 eV (9%)"}, "reaction_energy_with_the_by_product_in_the_gas_eV": {"r²SCAN+rVV10": 0.88, "rev-vdW-DF2": 0.88, "optB88-vdW": 0.93, "HSE06-D3(BJ)": 0.7, "ωB97M-V": 0.62, "spread": "0.31 eV (35%)"}, "desorption_barrier_of_the_by_product_eV": {"r²SCAN+rVV10": 1.06, "rev-vdW-DF2": 0.93, "optB88-vdW": 1.07, "HSE06-D3(BJ)": 0.96, "ωB97M-V": 1.06, "spread": "0.14 eV (13%)"}, "vibrations": "calculated", "log10_prefactor_per_second_at_250_C": 10.2}, "log10_rate_of_the_fastest_reaction_per_site_per_second": {"r²SCAN+rVV10": [-10.7, -8.0, -6.1], "rev-vdW-DF2": [-11.1, -8.3, -6.4], "optB88-vdW": [-11.1, -8.3, -6.4], "HSE06-D3(BJ)": [-10.7, -7.9, -6.0], "ωB97M-V": [-11.9, -8.9, -6.9], "spread": [1.2, 1.0, 0.9]}, "other_reactions": [{"equation": "Mo(NtBu)₂(NMe₂)* + H₂ → MoH(NtBu)(NHtBu)(NMe₂)*", "doubts": ["Some of these results are doubtful; see the notes after them."], "r²SCAN+rVV10": {"top_eV": 1.37, "reaction_energy_eV": 0.03}, "notes_on_the_results": {"doubts": ["At 250 °C its product mostly falls back.", "Its reaction energy is that of a lower form of the product, to which no way was calculated."]}}]}}, "comparison": {"about": "These are calculated steps on ideal slabs, and no forecast of whether or where a film grows, even where the methods agree. A rule that we built on such steps called 22 of 50 published cases of selective deposition rightly (44%), where always saying “no selectivity” gets 25. What follows comes from the same states as the rates above. The precursor's uptake is how often an empty site gains it for at least a second. Where the bound molecule stays that long, every collision is assumed to count, less any that a calculated saddle before that state turns back. Otherwise it's the collisions times the chance of its likeliest reaction that leaves its central atom there. It has a range where a product can fall back or carry that atom off, or where the whole molecule, if it ignored its neighbours, would fill most sites but leaves within a second, as the further step that uses that state up takes a second or no time. Where r²SCAN+rVV10 has a by-product leave within that second, its calculated exit is the further step, and gives no range.", "log10_of_the_precursor's_uptake_on_oxidised Co_over_that_on_SiO₂": {"r²SCAN+rVV10": [0.0, 0.0, 0.0], "rev-vdW-DF2": [0.0, 0.0, -0.8], "optB88-vdW": [0.0, 0.0, 0.0], "HSE06-D3(BJ)": [0.0, 0.0, 0.0], "spread": [0.0, 0.0, 0.8]}, "at_250_C": "By r²SCAN+rVV10, on oxidised Co the precursor is taken up by reacting (O–H* + Mo(NtBu)₂(NMe₂)₂ → O–Mo(NtBu)₂(NMe₂)* + HNMe₂), at about 10^4 s⁻¹. On SiO₂ the precursor is taken up by reacting (O–H* + Mo(NtBu)₂(NMe₂)₂ → O–Mo(NtBu)₂(NMe₂)* + HNMe₂), at about 10^4 s⁻¹. On SiO₂ DFT didn't search for a barrier on the way to that path's start, so the rate may be too high. Its calculated uptake is within tenfold on the two by all 4 methods. It's over 1 s⁻¹ on both by all 4 methods."}, "run_times": {"about": "Measured hours of all the calculations that this pair draws on, most of which other records share. A card is a GPU.", "programs": ["dft", "dft", "PET-MAD-S 1.6.0", "PET-OMat-S 1.0.0", "simple-dftd3 1.7"], "r²SCAN+rVV10": {"core_hours": 2412.0, "card_hours": 1.25}, "rev-vdW-DF2": {"core_hours": 66.47}, "optB88-vdW": {"core_hours": 43.83}, "HSE06-D3(BJ)": {"core_hours": 308.22, "card_hours": 0.26}, "ωB97M-V": {"core_hours": 14.73, "card_hours": 0.17}, "searches, and other runs": {"core_hours": 371.41, "card_hours": 0.34}}}